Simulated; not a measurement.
{"material": "amorphous Ge₃₁Ga₁₁Se₄₈Te₁₀", "family": "selector and phase-change alloys", "design": {"base": "Se", "second": "Te", "second_percent": 10, "third": "Ge", "third_percent": 31, "fourth": "Ga", "fourth_percent": 11}, "nominal_atomic_percent": {"Ga": 11.0, "Ge": 31.0, "Se": 48.0, "Te": 10.0}, "method": "One cell of this glass, which learned potentials quenched from the melt and DFT then relaxed. One cell's values scatter about the glass's. The melts were cooled under a load, which was chosen to bring six trial glasses near their measured densities. So fast a quench leaves more disorder than a real glass has, and the composition may really crystallise or unmix. VASP then calculated the cells in r²SCAN+rVV10 at one k-point, without spin. A cell counts as relaxed if no force is over 0.15 eV/Å. A learned potential proposes how the ions follow a strain or a field, and directions in which it slides are pinned. That can leave one cell's modulus a fifth too high. The moduli are Voigt's averages, an upper bound. Neighbours are counted within 0.4 Å of the sum of their covalent radii but not across four-membered rings, and their means are over the atoms. The mean bond length averages each kind of bond's median. The formation energy is from the elements' crystals and molecules, whose runs had their own cutoff and k-meshes, with no correction. The electrons' responses are plain r²SCAN's. The spectrum is of independent electrons on a finer mesh, with the empty bands raised by HSE06's shift. Tauc's line is fitted where α is 100,000 to 400,000 per cm. The index is at 1550 nm, from that spectrum alone. The index leaves out the defects' absorption, below the Tauc gap or under 0.25 eV in r²SCAN. A nearly gapless cell's index can be a fifth from the others'.", "check_against_measurements": {"summary": "Against measurements on chalcogenide films and glasses, this method's mean error, and its root-mean-square error in a change, were: density 3% low and 4% (32 cases, and 1 with no value); Young's modulus 14% low and 20% (32 cases); index 7% high and 11% (18 cases); dielectric constant κ 4% high and 24% (8 cases, and 2 with no value); Tauc gap 22% low and 29% (27 cases). Over amorphous materials of all sorts, they were 1% high and 2% for 50 bond lengths, and 1% high and 13% for 53 coordination numbers. Between like materials the Tauc gap did no better than predicting no change. There were too few cases to judge dielectric constant κ. No formation energy or thermal conductivity was compared.", "properties": {"density": {"bar": "met", "least_change_taken_as_resolved": "10%"}, "Young's modulus": {"bar": "missed, with an error in a change of 20%, against a bar of 13% and 44% for predicting no change", "least_change_taken_as_resolved": "22%"}, "refractive index": {"bar": "missed, with an error in a change of 11%, against a bar of 3.5% and 22% for predicting no change", "least_change_taken_as_resolved": "13%"}, "mean bond length": {"bar": "missed, with an error in a change of 2.7% among films, against a bar of 2% and 22% for predicting no change", "least_change_taken_as_resolved": "4%"}, "mean coordination number": {"bar": "missed, with an error in a change of 13% (15% among films), against a bar of 10% and 69% for predicting no change", "least_change_taken_as_resolved": "17%"}}, "failed": {"Tauc gap, between like materials": "an error in a change of 29%, against a bar of 9% and 24% for predicting no change"}}, "atoms_in_the_cell": {"Ga": 12, "Ge": 32, "Se": 49, "Te": 10}, "density_g_per_cm3": 4.807, "youngs_modulus_gpa": 24.856, "mean_coordination": 2.893, "mean_bond_length_angstrom": 2.494, "formation_energy_ev_per_atom": -0.249, "static_dielectric_constant": 18.73, "refractive_index": 3.175, "tauc_gap_ev": 1.02, "bulk_modulus_gpa": 19.452, "shear_modulus_gpa": 9.656, "electronic_dielectric_constant": 9.479, "hse06_gap_between_levels_at_gamma_ev": 1.199, "failures": [], "structure_from_the_learned_potential": {"cubic_cell_side_angstrom": 14.179, "positions_angstrom": {"Ga": [[4.097, 1.283, 11.141], [0.853, 7.399, 8.969], [13.419, 10.327, 4.57], [11.595, 8.314, 7.481], [4.293, 0.416, 8.166], [4.007, 3.639, 13.774], [3.144, 6.712, 11.905], [11.06, 8.315, 11.285], [1.646, 2.843, 6.356], [4.44, 6.779, 1.523], [2.531, 9.448, 3.48], [2.86, 11.961, 1.635]], "Ge": [[2.296, 4.078, 9.743], [0.962, 5.691, 0.549], [7.887, 1.968, 12.498], [11.339, 13.749, 13.519], [12.874, 11.048, 10.972], [8.93, 7.6, 0.342], [0.756, 2.687, 2.634], [3.396, 3.044, 3.284], [9.504, 3.116, 5.755], [1.948, 10.427, 7.139], [10.38, 9.892, 3.765], [7.135, 0.647, 5.381], [8.385, 8.967, 8.965], [6.36, 13.805, 1.333], [1.533, 13.611, 10.457], [6.694, 6.752, 11.091], [10.921, 6.493, 4.23], [10.079, 5.297, 8.713], [9.525, 2.94, 2.128], [1.127, 12.834, 6.741], [5.91, 10.339, 3.627], [6.267, 8.777, 5.671], [4.307, 8.046, 8.822], [12.202, 5.448, 2.126], [9.432, 13.557, 5.323], [9.674, 12.112, 2.731], [7.714, 12.184, 8.033], [6.424, 10.029, 1.196], [9.864, 4.406, 11.881], [0.183, 13.501, 14.124], [8.223, 12.559, 12.058], [8.947, 1.651, 9.209]], "Se": [[4.786, 2.483, 9.157], [1.6, 3.643, 13.746], [7.31, 0.329, 10.667], [7.176, 11.147, 10.059], [1.962, 14.175, 1.336], [4.236, 8.717, 11.088], [2.732, 0.412, 6.349], [4.387, 9.981, 7.339], [13.152, 1.039, 13.03], [7.239, 12.402, 3.365], [9.062, 4.775, 4.118], [10.621, 1.362, 4.634], [11.916, 3.106, 1.708], [14.08, 13.382, 8.719], [5.872, 13.238, 6.843], [0.986, 9.799, 9.191], [10.987, 9.744, 9.337], [8.976, 7.978, 3.628], [6.37, 7.0, 8.507], [4.707, 4.908, 11.852], [11.063, 3.502, 7.512], [3.789, 11.535, 3.922], [12.495, 12.344, 0.907], [1.694, 1.623, 11.339], [7.372, 2.66, 6.717], [6.278, 7.815, 0.207], [3.87, 13.114, 10.063], [2.818, 6.493, 7.902], [14.122, 2.242, 4.867], [8.162, 4.642, 10.113], [8.135, 10.242, 6.655], [12.948, 6.287, 14.11], [9.523, 6.993, 7.186], [12.663, 9.309, 12.658], [2.594, 7.42, 0.025], [13.214, 6.626, 7.626], [10.692, 12.752, 11.445], [4.049, 7.607, 3.704], [8.774, 8.227, 11.975], [11.455, 10.255, 6.034], [0.94, 6.243, 11.088], [1.088, 8.926, 5.428], [12.412, 9.142, 2.747], [5.04, 1.485, 13.34], [9.668, 13.545, 7.93], [0.481, 3.445, 8.283], [4.948, 4.407, 1.726], [10.427, 2.142, 11.483], [1.292, 10.188, 1.601]], "Te": [[1.206, 11.825, 12.357], [0.602, 5.504, 3.121], [8.897, 10.595, 0.533], [5.133, 0.953, 3.478], [3.825, 4.041, 5.627], [13.994, 12.854, 4.534], [8.606, 4.7, 14.134], [4.896, 11.741, 14.09], [11.811, 5.764, 10.634], [9.063, 0.408, 0.352]]}}, "structure_relaxed_by_dft": {"cubic_cell_side_angstrom": 14.21, "positions_angstrom": {"Ga": [[4.023, 1.381, 11.036], [0.799, 7.59, 9.033], [13.379, 10.369, 4.62], [11.388, 8.479, 7.691], [4.298, 0.486, 7.96], [4.037, 3.674, 13.663], [3.313, 6.742, 11.842], [11.148, 8.231, 11.534], [1.54, 2.899, 6.241], [4.407, 6.806, 1.429], [2.5, 9.505, 3.484], [2.917, 11.868, 1.542]], "Ge": [[2.5, 4.545, 9.338], [0.978, 5.763, 0.447], [8.212, 1.867, 12.783], [11.414, 13.613, 13.723], [12.858, 11.134, 10.915], [8.868, 7.38, 0.615], [0.338, 2.889, 2.749], [3.584, 2.722, 3.091], [9.529, 3.028, 5.855], [1.94, 10.547, 7.123], [10.303, 9.922, 3.969], [7.287, 0.499, 5.486], [8.123, 9.155, 9.396], [6.579, 13.788, 1.365], [1.483, 13.771, 10.331], [6.845, 7.009, 10.376], [10.659, 6.376, 4.757], [10.173, 5.249, 8.698], [9.727, 2.831, 2.35], [1.129, 12.925, 6.67], [5.934, 10.115, 3.63], [6.78, 8.5, 5.734], [4.209, 7.997, 8.461], [12.171, 5.669, 2.121], [9.522, 13.504, 5.436], [9.632, 12.042, 2.756], [7.689, 12.612, 8.717], [6.374, 9.967, 1.151], [9.857, 4.548, 11.937], [0.244, 13.463, 14.144], [8.164, 12.627, 12.238], [9.142, 1.567, 9.087]], "Se": [[4.824, 2.506, 9.053], [1.607, 3.684, 13.76], [7.424, 0.271, 10.515], [7.113, 10.838, 10.864], [2.025, 14.117, 1.298], [4.249, 8.683, 10.731], [2.651, 0.518, 6.169], [4.296, 10.082, 7.246], [13.131, 0.959, 13.157], [7.243, 12.359, 3.395], [8.839, 4.72, 4.349], [10.618, 1.35, 4.568], [12.146, 3.185, 1.693], [14.061, 13.562, 8.596], [5.878, 13.265, 6.789], [0.854, 9.988, 9.163], [10.586, 9.702, 9.637], [8.863, 7.989, 3.962], [6.036, 6.603, 7.997], [4.929, 5.024, 11.892], [11.242, 3.554, 7.409], [3.885, 11.526, 3.841], [12.674, 12.186, 0.944], [1.601, 1.691, 11.264], [7.525, 2.434, 7.007], [6.29, 7.743, 0.144], [3.791, 13.237, 9.893], [2.487, 6.651, 7.565], [13.801, 2.467, 4.983], [8.22, 4.67, 9.994], [7.885, 10.184, 7.162], [12.988, 6.303, 14.027], [9.51, 6.965, 7.181], [12.957, 9.325, 12.53], [2.613, 7.512, 14.095], [13.063, 6.817, 7.867], [10.651, 12.691, 11.671], [4.129, 7.732, 3.602], [9.014, 7.654, 12.358], [11.428, 10.374, 6.193], [1.101, 6.205, 10.987], [1.036, 9.014, 5.44], [12.283, 9.139, 2.884], [4.947, 1.489, 13.237], [9.993, 13.691, 7.873], [0.549, 3.628, 8.245], [4.917, 4.439, 1.621], [10.476, 2.239, 11.682], [1.221, 10.168, 1.622]], "Te": [[1.109, 11.903, 12.18], [0.598, 5.743, 3.039], [8.92, 10.424, 0.584], [6.27, 1.652, 3.264], [3.734, 3.991, 5.399], [13.915, 12.905, 4.528], [8.597, 4.446, 0.028], [4.838, 11.536, 13.969], [11.911, 5.731, 10.606], [9.315, 0.432, 0.764]]}}, "run_times": ["melt and quench on a learned NEP in LAMMPS, and an anneal on PET-MAD-S 1.6, 6 runs (97 to 103 atoms): 1,132 to 1,265 s each on 4 vCPUs (AMD EPYC).", "r²SCAN+rVV10 relaxation in VASP, 6 runs (97 to 103 atoms): 318 to 3,402 s each on 16 vCPUs (AMD EPYC, Intel Xeon).", "r²SCAN response to a field in VASP, 4 runs (97 to 103 atoms): 1,130 to 2,226 s each on 16 vCPUs (AMD EPYC, Intel Xeon).", "r²SCAN+rVV10 force constants in VASP, 4 runs (97 to 103 atoms): 380 to 589 s each on 16 vCPUs (AMD EPYC, Intel Xeon).", "r²SCAN+rVV10 elastic constants in VASP, 6 runs (97 to 103 atoms): 612 to 1,165 s each on 16 vCPUs (AMD EPYC, Intel Xeon).", "HSE06 levels in VASP, 4 runs (97 to 103 atoms): 114 to 309 s each on 16 vCPUs (AMD EPYC, Intel Xeon).", "r²SCAN optical spectrum in VASP, 4 runs (97 to 103 atoms): 340 to 457 s each on 16 vCPUs (AMD EPYC, Intel Xeon)."]}